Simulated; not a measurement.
{"formula": "BaI2·2H2O", "space_group": "C2/c", "property": "infrared spectrum", "method": {"name": "r²SCAN, from the harmonic vibrations at Γ and the Born charges", "program": "dft", "known_error": "In our tests of r²SCAN on 200 measured infrared and Raman lines of 41 crystals, half of the frequencies were within 1.6% and nine in ten within 7%, soft ones worst, but no intensity was compared with a measurement."}, "notes": ["By symmetry, the optical modes are 13Ag + 14Bg, seen in Raman spectra alone; and 12Au + 12Bu, seen in infrared spectra alone.", "Only a few kinds of bond are examined in naming a mode's motion, so it may also stretch others.", "The lines are at their harmonic, transverse frequencies. Stability away from Γ wasn't calculated. Intensities are areas, averaged over directions and for a mole of the formula as it's written. A relative one has the largest as 100, and is null where symmetry forbids the line. Brackets give the direction of the field that is absorbed. Only the main shares of the kinetic energy are given.", "Harmonic stretches of bonds to H lie several per cent above the real ones.", "The values leave out spin–orbit coupling.", "The remaining notes are on the crystal's structure and ground state.", "The gap in r²SCAN is typically 20 to 30% too narrow, by our tests.", "With spin–orbit coupling a gap in r²SCAN is usually too narrow, so it needn't be nearer the real one than the gap without."], "values": {"infrared_active_lines": 24, "strongest_line_cm-1": 3560, "its_intensity_km_per_mol": 1917, "total_intensity_km_per_mol": 6185, "highest_polar_longitudinal_frequency_cm-1": 3584, "lines": [{"frequency_cm-1": 37, "symmetry": "Ag", "relative_intensity": null, "raman_active": true, "kinetic_energy": "I 97%"}, {"frequency_cm-1": 42, "symmetry": "Bg", "relative_intensity": null, "raman_active": true, "kinetic_energy": "Ba 67%, I 32%"}, {"frequency_cm-1": 49, "symmetry": "Bu (⊥ b)", "relative_intensity": 3, "raman_active": false, "kinetic_energy": "Ba 48%, I 42%"}, {"frequency_cm-1": 54, "symmetry": "Ag", "relative_intensity": null, "raman_active": true, "kinetic_energy": "I 53%, Ba 44%"}, {"frequency_cm-1": 56, "symmetry": "Bg", "relative_intensity": null, "raman_active": true, "kinetic_energy": "I 80%"}, {"frequency_cm-1": 58, "symmetry": "Bu (⊥ b)", "relative_intensity": 2, "raman_active": false, "kinetic_energy": "I 57%, Ba 39%"}, {"frequency_cm-1": 62, "symmetry": "Au (∥ b)", "relative_intensity": 0, "raman_active": false, "kinetic_energy": "I 95%"}, {"frequency_cm-1": 68, "symmetry": "Au (∥ b)", "relative_intensity": 0, "raman_active": false, "kinetic_energy": "I 92%"}, {"frequency_cm-1": 68, "symmetry": "Ag", "relative_intensity": null, "raman_active": true, "kinetic_energy": "I 76%, Ba 21%"}, {"frequency_cm-1": 69, "symmetry": "Bg", "relative_intensity": null, "raman_active": true, "kinetic_energy": "I 89%"}, {"frequency_cm-1": 71, "symmetry": "Bu (⊥ b)", "relative_intensity": 2, "raman_active": false, "kinetic_energy": "I 70%, Ba 30%"}, {"frequency_cm-1": 72, "symmetry": "Ag", "relative_intensity": null, "raman_active": true, "kinetic_energy": "I 68%, Ba 27%"}, {"frequency_cm-1": 72, "symmetry": "Bg", "relative_intensity": null, "raman_active": true, "kinetic_energy": "I 81%, Ba 15%"}, {"frequency_cm-1": 76, "symmetry": "Au (∥ b)", "relative_intensity": 3, "raman_active": false, "kinetic_energy": "Ba 52%, I 45%"}, {"frequency_cm-1": 86, "symmetry": "Bg", "relative_intensity": null, "raman_active": true, "kinetic_energy": "Ba 81%"}, {"frequency_cm-1": 151, "symmetry": "Bu (⊥ b)", "relative_intensity": 2, "raman_active": false, "kinetic_energy": "O 78%", "motion": "shifts H₂O groups"}, {"frequency_cm-1": 151, "symmetry": "Bg", "relative_intensity": null, "raman_active": true, "kinetic_energy": "O 90%", "motion": "shifts H₂O groups"}, {"frequency_cm-1": 166, "symmetry": "Ag", "relative_intensity": null, "raman_active": true, "kinetic_energy": "O 83%", "motion": "shifts H₂O groups"}, {"frequency_cm-1": 172, "symmetry": "Au (∥ b)", "relative_intensity": 0, "raman_active": false, "kinetic_energy": "O 77%, H 17%", "motion": "shifts H₂O groups"}, {"frequency_cm-1": 173, "symmetry": "Ag", "relative_intensity": null, "raman_active": true, "kinetic_energy": "O 82%, H 15%", "motion": "shifts H₂O groups"}, {"frequency_cm-1": 179, "symmetry": "Bg", "relative_intensity": null, "raman_active": true, "kinetic_energy": "O 75%, H 17%", "motion": "shifts H₂O groups"}, {"frequency_cm-1": 179, "symmetry": "Bu (⊥ b)", "relative_intensity": 0, "raman_active": false, "kinetic_energy": "O 71%, H 17%", "motion": "shifts H₂O groups"}, {"frequency_cm-1": 188, "symmetry": "Au (∥ b)", "relative_intensity": 0, "raman_active": false, "kinetic_energy": "O 86%", "motion": "shifts H₂O groups"}, {"frequency_cm-1": 216, "symmetry": "Bu (⊥ b)", "relative_intensity": 0, "raman_active": false, "kinetic_energy": "O 85%", "motion": "shifts H₂O groups"}, {"frequency_cm-1": 221, "symmetry": "Bg", "relative_intensity": null, "raman_active": true, "kinetic_energy": "O 79%", "motion": "shifts H₂O groups"}, {"frequency_cm-1": 236, "symmetry": "Ag", "relative_intensity": null, "raman_active": true, "kinetic_energy": "O 85%", "motion": "shifts H₂O groups"}, {"frequency_cm-1": 240, "symmetry": "Au (∥ b)", "relative_intensity": 0, "raman_active": false, "kinetic_energy": "O 82%", "motion": "shifts H₂O groups"}, {"frequency_cm-1": 414, "symmetry": "Ag", "relative_intensity": null, "raman_active": true, "kinetic_energy": "H 89%", "motion": "turns H₂O groups"}, {"frequency_cm-1": 429, "symmetry": "Au (∥ b)", "relative_intensity": 0, "raman_active": false, "kinetic_energy": "H 89%", "motion": "turns H₂O groups"}, {"frequency_cm-1": 436, "symmetry": "Bg", "relative_intensity": null, "raman_active": true, "kinetic_energy": "H 89%", "motion": "turns H₂O groups"}, {"frequency_cm-1": 452, "symmetry": "Bu (⊥ b)", "relative_intensity": 12, "raman_active": false, "kinetic_energy": "H 88%", "motion": "turns H₂O groups"}, {"frequency_cm-1": 564, "symmetry": "Ag", "relative_intensity": null, "raman_active": true, "kinetic_energy": "H 100%", "motion": "turns H₂O groups"}, {"frequency_cm-1": 569, "symmetry": "Au (∥ b)", "relative_intensity": 0, "raman_active": false, "kinetic_energy": "H 100%", "motion": "turns H₂O groups"}, {"frequency_cm-1": 594, "symmetry": "Bu (⊥ b)", "relative_intensity": 41, "raman_active": false, "kinetic_energy": "H 91%", "motion": "turns H₂O groups"}, {"frequency_cm-1": 614, "symmetry": "Bg", "relative_intensity": null, "raman_active": true, "kinetic_energy": "H 93%", "motion": "turns H₂O groups"}, {"frequency_cm-1": 625, "symmetry": "Bu (⊥ b)", "relative_intensity": 2, "raman_active": false, "kinetic_energy": "H 100%", "motion": "turns H₂O groups"}, {"frequency_cm-1": 627, "symmetry": "Bg", "relative_intensity": null, "raman_active": true, "kinetic_energy": "H 98%", "motion": "turns H₂O groups"}, {"frequency_cm-1": 691, "symmetry": "Ag", "relative_intensity": null, "raman_active": true, "kinetic_energy": "H 91%", "motion": "turns H₂O groups"}, {"frequency_cm-1": 697, "symmetry": "Au (∥ b)", "relative_intensity": 0, "raman_active": false, "kinetic_energy": "H 91%", "motion": "turns H₂O groups"}, {"frequency_cm-1": 1595, "symmetry": "Bu (⊥ b)", "relative_intensity": 12, "raman_active": false, "kinetic_energy": "H 92%", "motion": "bends H₂O groups"}, {"frequency_cm-1": 1603, "symmetry": "Au (∥ b)", "relative_intensity": 34, "raman_active": false, "kinetic_energy": "H 93%", "motion": "bends H₂O groups"}, {"frequency_cm-1": 1603, "symmetry": "Bg", "relative_intensity": null, "raman_active": true, "kinetic_energy": "H 92%", "motion": "bends H₂O groups"}, {"frequency_cm-1": 1606, "symmetry": "Ag", "relative_intensity": null, "raman_active": true, "kinetic_energy": "H 93%", "motion": "bends H₂O groups"}, {"frequency_cm-1": 3505, "symmetry": "Bu (⊥ b)", "relative_intensity": 35, "raman_active": false, "kinetic_energy": "H 96%", "motion": "stretches O–H symmetrically"}, {"frequency_cm-1": 3507, "symmetry": "Bg", "relative_intensity": null, "raman_active": true, "kinetic_energy": "H 96%", "motion": "stretches O–H symmetrically"}, {"frequency_cm-1": 3518, "symmetry": "Au (∥ b)", "relative_intensity": 71, "raman_active": false, "kinetic_energy": "H 96%", "motion": "stretches O–H symmetrically"}, {"frequency_cm-1": 3519, "symmetry": "Ag", "relative_intensity": null, "raman_active": true, "kinetic_energy": "H 96%", "motion": "stretches O–H symmetrically"}, {"frequency_cm-1": 3545, "symmetry": "Au (∥ b)", "relative_intensity": 0, "raman_active": false, "kinetic_energy": "H 93%", "motion": "stretches O–H antisymmetrically"}, {"frequency_cm-1": 3546, "symmetry": "Ag", "relative_intensity": null, "raman_active": true, "kinetic_energy": "H 93%", "motion": "stretches O–H antisymmetrically"}, {"frequency_cm-1": 3558, "symmetry": "Bg", "relative_intensity": null, "raman_active": true, "kinetic_energy": "H 93%", "motion": "stretches O–H antisymmetrically"}, {"frequency_cm-1": 3560, "symmetry": "Bu (⊥ b)", "relative_intensity": 100, "raman_active": false, "kinetic_energy": "H 93%", "motion": "stretches O–H antisymmetrically"}]}, "structure": {"cell": {"a": 11.163, "b": 7.622, "c": 8.667, "beta": 112.94}, "sites": [["Ba", "4e", 0, 0.0969, 0.25], ["O", "8f", 0.0061, 0.2178, 0.9424], ["H", "8f", 0.0684, 0.2913, 0.6219], ["H", "8f", 0.0811, 0.2908, 0.9543], ["I", "8f", 0.2107, 0.4804, 0.3494]], "relaxed_in": "r²SCAN", "starting_structure": "a calculated one from the Materials Project"}, "ground_state": {"method": "r²SCAN", "program": "dft", "energy_above_hull_meV_per_atom": 0, "magnetic_order": "none"}, "notes_on_the_results": {"notes": ["The Born charges, as means over directions and each element's atoms, are 2.76 for Ba, −1.35 for O, 0.61 for H and −1.25 for I. A line's dipole needn't follow from the mean Born charges, since their principal values run from 0.32 to 1.02 for H."]}, "run_times": {"this_property": ["r²SCAN DFPT Γ-point phonons, permittivity and Born charges with their ground state (18 atoms, 30 k-points, further k-points of its own for the field's response): 36 s on 16 vCPUs (AMD EPYC)."]}}